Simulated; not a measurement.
{"formula": "InAl4Sb5", "space_group": "Imm2", "property": "point defect", "of": {"defect": "interstitial H"}, "method": {"name": "HSE06 supercell at one k-point, with the atoms held where r²SCAN+rVV10 left them after a search in PBEsol, and corrected for its size", "program": "VASP 6.6.1, with our DFT code for the band gap and the permittivities, and pydefect 0.10.1 for the correction", "known_error": "Hydrogen's levels were 0.09 eV from measured ones on average in eight semiconductors."}, "notes": ["Charges from +1 to −1 were calculated, in a supercell of 50 atoms whose images lie 10.8 Å apart. There, at one mean-value k-point, away from Γ, VASP relaxed eleven defect structures with PBEsol, and then, with r²SCAN+rVV10, the best at each charge that the defect held. A relaxation stops, often at its first step in the second functional, once it is predicted to gain under 4 meV more in the first or 8 meV in the second, and that gain is counted. One that runs out of steps may have up to 50 meV left. The size correction (after Kumagai and Oba) uses a static permittivity of 12.3.", "Only its likeliest places were calculated, so a lower one may have been missed. Only the nearest neighbours are listed, so longer bonds may be left out.", "The remaining notes are on the crystal's structure and ground state.", "The gap in r²SCAN+rVV10 is typically 20 to 30% too narrow, by our tests.", "With spin–orbit coupling a gap in r²SCAN+rVV10 is usually too narrow, so it needn't be nearer the real one than the gap without."], "values": {"host_band_gap_eV": 1.6, "stable_charges": [1, -1], "transition_levels": [{"charges": "+1/-1", "above_valence_band_eV": 0.58, "below_conduction_band_eV": 1.03}]}, "structure": {"cell": {"a": 4.401, "b": 22.021, "c": 6.23}, "sites": [["In", "2a", 0, 0, 0], ["Al", "4d", 0, 0.2021, 0.0005], ["Al", "4d", 0, 0.3975, 0.9989], ["Sb", "2b", 0, 0.5, 0.2244], ["Sb", "4d", 0, 0.1053, 0.2564], ["Sb", "4d", 0, 0.3, 0.2548]], "relaxed_in": "r²SCAN+rVV10", "starting_structure": "a calculated one, made by putting other elements into a structure from the Materials Project or the Crystallography Open Database and relaxing it with the learned potential PET-OMat"}, "ground_state": {"method": "r²SCAN+rVV10", "program": "our DFT code", "energy_above_hull_meV_per_atom": 3, "magnetic_order": "none"}, "notes_on_the_results": {"notes": ["VASP then ran HSE06 on three of the defect's structures and on the perfect cell, with the atoms held. Those are the states that were stable in r²SCAN or might become so, and the hybrid hasn't tested any other charge. The valence-band top is the perfect cell's highest level, moved by r²SCAN's step from its k-point to the true top, and the gap of 1.6 eV is HSE06's by our DFT code. These values leave out spin–orbit coupling, which narrows the ground state's gap by 0.18 eV.", "As the Fermi level rises through the gap, the defect's charge goes from +1 to −1. (+1/−1) lies 0.58 eV above the valence-band top and 1.03 eV below the conduction-band bottom. It takes more than one electron at once (negative U), and there the charge 0 lies 0.54 eV higher by a hydrogen-like estimate.", "Counting from the valence-band top, the study from r²SCAN+rVV10's energies, in the same gap, has (+1/−1) at 0.44 eV.", "At a charge of +1, it has 1 Sb at 1.76 Å and 1 In at 1.98 Å. At a charge of −1, it has 2 Al at 1.83 Å."]}, "run_times": {"this_property": ["Our DFT code, r²SCAN single point, 2 runs (10 atoms): 10 s (25 k-points) and 25 s (120 k-points) on 4 vCPUs (Intel Xeon).", "Our DFT code, r²SCAN single point with band energies, 5 runs (10 atoms): from 6 s (25 k-points, bands at 7 k-points) to 62 s (25 k-points, bands at 63 k-points) on 4 vCPUs, summing to 1.8 min.", "Our DFT code, HSE06 single point with band energies (10 atoms, 64 k-points, bands at 3 k-points): 3.0 min on 16 vCPUs (AMD EPYC).", "Our DFT code, r²SCAN DFPT Γ-point phonons, permittivity and Born charges with their ground state (10 atoms, 80 k-points, 280-point k-mesh for the density and further k-points of its own for the field's response): 2.2 min on 16 vCPUs (AMD EPYC).", "pydefect, finite-size charge corrections, 13 runs: 2 to 3 s each on 4 vCPUs, summing to 34 s.", "Its runs, timed or not, include those on the perfect crystal, and the semilocal search for the defect's structures."]}}